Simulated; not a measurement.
{"formula": "Bi3TeBr7", "space_group": "P3m1", "property": "one free layer's structure and bands, and the energy to peel it off the crystal", "method": {"name": "r²SCAN+rVV10, with HSE06 for the gap that is marked so", "program": "dft", "known_error": "In our tests its exfoliation energies lay within the wide scatter of measurements for three crystals and 35% under the one measurement for a fourth, the gaps of 11 monolayers were on average a fifth narrower than tunnelling spectra give on a substrate (which itself narrows them), and the ionisation energies of three dichalcogenides were within 0.15 eV of the usual values on a substrate, so that with the narrow gaps their affinities came out 0.4 to 0.6 eV too large, while wide-gap BN's ionisation energy was 1.5 eV too small. Those tests were all without HSE06."}, "notes": ["A layer's two faces differ, and the crystal's layers all point one way, so the free layer's energy includes that of the field across it, which the crystal lacks.", "The layer is polar, so its ionisation energies and affinities are for its lower face and then its upper one, by the heights in its structure.", "The layer's other figures leave out spin–orbit coupling.", "The shortest contact between the crystal's layers is Te–Br.", "The layer was relaxed with about 14 Å of vacuum between its images, keeping its symmetry, and wasn't tested for distortions or unstable vibrations. Its cell is converged to about 0.3% by its stress, with any steps made between relaxations in fixed cells.", "The space group and the ground state are the bulk crystal's, as are the sizes of the errors in the later notes, though their warnings about the method hold for the layer too.", "The remaining notes are on the crystal's structure and ground state.", "Without spin–orbit coupling, the gap in r²SCAN+rVV10 of a compound of Pb, Bi or Po can be far wider than the real one, as it is in PbTe and Bi₂Te₃.", "With spin–orbit coupling a gap in r²SCAN+rVV10 is usually too narrow, so it needn't be nearer the real one than the gap without."], "caution": "Some of these results are doubtful; see the notes after them.", "structure": {"free_layer": {"layer_group_in_its_standard_setting": "p3m1", "cell": {"a": 8.342, "b": 8.342, "gamma": 120.0}, "columns": ["element", "x", "y", "height_Å"], "atoms": [["Bi", 0.3271, 0.1636, -0.011], ["Bi", 0.8364, 0.1636, -0.011], ["Bi", 0.8364, 0.6729, -0.011], ["Te", 0.0, 0.0, 1.862], ["Br", 0.6667, 0.3333, -1.862], ["Br", 0.1636, 0.3273, -1.649], ["Br", 0.1636, 0.8364, -1.649], ["Br", 0.6727, 0.8364, -1.649], ["Br", 0.5031, 0.0062, 1.583], ["Br", 0.5031, 0.4969, 1.583], ["Br", 0.9938, 0.4969, 1.583]], "relaxed_in": "r²SCAN+rVV10"}, "bulk_crystal": {"cell": {"a": 8.311, "c": 6.489}, "sites": [["Bi", "3d", 0.1639, 0.8361, 0], ["Te", "1a", 0, 0, 0.287], ["Br", "1b", "1/3", "2/3", 0.714], ["Br", "3d", 0.4982, 0.5018, 0.2456], ["Br", "3d", 0.8328, 0.1672, 0.7471]], "relaxed_in": "r²SCAN+rVV10", "starting_structure": "a calculated one, made by putting other elements into a structure from the Materials Project or the Crystallography Open Database and relaxing it with the learned potential PET-OMat"}}, "values": {"exfoliation_energy_meV_per_Å2": 11.6, "exfoliation_energy_meV_per_atom": 63, "layer_band_gap_eV": 2.55, "layer_gap_is_direct": false, "layer_least_direct_gap_eV": 2.88, "layer_valence_top_at": "K", "layer_conduction_bottom_at": "Γ", "layer_band_gap_hse06_eV": 2.91, "layer_band_gap_with_spin_orbit_eV": 1.6, "layer_ionisation_energy_eV": [6.95, 6.67], "layer_electron_affinity_eV": [4.4, 4.12], "layer_step_in_vacuum_level_eV": 0.28, "layer_magnetic_order": "none", "layer_thickness_between_outermost_nuclei_Å": 3.72, "layer_strain_when_freed_percent": 0.4, "layer_spacing_in_the_crystal_Å": 6.49, "shortest_contact_between_layers_Å": 3.83}, "ground_state": {"method": "r²SCAN+rVV10", "program": "dft", "energy_above_hull_meV_per_atom": 14, "magnetic_order": "none"}, "notes_on_the_results": {"notes": ["Where the edges lie is less sure than the gap, since other valleys may come close.", "In HSE06, by the DFT code, at the same positions and without spin–orbit coupling or a dipole correction, the layer's gap is 2.91 eV, indirect by 0.35 eV. The crystal's gap in HSE06 is 2.73 eV.", "In the DFT code's r²SCAN+rVV10, with no dipole correction, the layer's gap is 1.60 eV with spin–orbit coupling and 2.55 eV without."]}, "run_times": {"this_property": ["r²SCAN+rVV10 single point, 9 runs (11 atoms): from 14 s to 31 s (both of those: 45 k-points) on 4 vCPUs (Intel Xeon), summing to 3.1 min.", "r²SCAN+rVV10 relaxation in a fixed cell, 3 runs (11 atoms, 9 k-points, cell with vacuum, 5 steps): 13 to 33 s each on 4 vCPUs, summing to 77 s.", "r²SCAN+rVV10 single point with band energies, 6 runs (11 atoms, 9 k-points, cell with vacuum): from 13 s (bands at 36 k-points) to 31 s (bands at 91 k-points) on 16 vCPUs, summing to 2.4 min.", "HSE06 single point with band energies (11 atoms, 9 k-points, bands at 2 k-points, cell with vacuum): 15 s on 32 vCPUs (AMD EPYC).", "HSE06 single point with band energies (11 atoms, 36 k-points, bands at 3 k-points): 41 s on 16 vCPUs (Intel Xeon).", "r²SCAN+rVV10+SOC single point with band energies, 2 runs (11 atoms, 9 k-points, cell with vacuum): 37 s (with a search for the band edges over many further k-points) and 56 s (bands at 10 k-points) on 16 vCPUs (Intel Xeon).", "Together these used 99 vCPU-minutes."]}}